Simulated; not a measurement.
{"formula": "Pb2ZrTiO6", "space_group": "R3m", "property": "point defect", "of": {"defect": "Sn on Ti's site"}, "method": {"name": "r²SCAN supercell at one k-point, searched from several starting structures in PBEsol, corrected for its size, and set against HSE06's band edges, with the energies of the states that are stable or nearly so from a larger supercell of 130 atoms", "program": "VASP 6.6.1, with our DFT code for the band edges and the permittivity, and pydefect 0.10.1 for the correction", "known_error": "This sort of defect wasn't checked systematically, but donors' levels deeper than 0.1 eV were 0.4 eV from measured ones on average, and anion vacancies' 0.6 eV, and localised holes were up to 0.8 eV too deep; formation energies were 0.5 eV off for Schottky and Frenkel pairs, nearly all in halides, and a like calculation of neutral oxygen vacancies was 0.8 eV off; those tests had no larger supercell."}, "notes": ["Charges from +2 to −2 were calculated, in a supercell of 60 atoms whose images lie 10.0 Å apart. There, at one mean-value k-point, away from Γ, VASP relaxed 24 defect structures with PBEsol, and then, with r²SCAN, the best at each charge that the defect held. A relaxation stops, often at its first step in the second functional, once it is predicted to gain under 4 meV more in the first or 8 meV in the second, and that gain is counted. One that runs out of steps may have up to 50 meV left. The size correction (after Kumagai and Oba) uses a static permittivity of 30 to 171 by axis.", "The remaining notes are on the crystal's structure and ground state.", "In a wide-gap oxide of Ti, V, Nb, Ta, Mo or W, the gap in r²SCAN is typically 0 to 15% below the measured edge of absorption, by our tests."], "caution": "Some of these results are doubtful; see the notes after them.", "structure": {"cell": {"a": 5.735, "c": 14.245}, "sites": [["Pb", "3a", 0, 0, 0], ["Pb", "3a", 0, 0, 0.4975], ["Zr", "3a", 0, 0, 0.7296], ["Ti", "3a", 0, 0, 0.2297], ["O", "9b", 0.1667, 0.8333, 0.2936], ["O", "9b", 0.1768, 0.8232, 0.7987]], "relaxed_in": "r²SCAN", "starting_structure": "a calculated one from the Materials Project"}, "values": {"host_band_gap_eV": 3.88, "stable_charges": [1, 0], "transition_levels": [{"charges": "+1/0", "above_valence_band_eV": 0.2, "below_conduction_band_eV": 3.68}], "formation_energy_with_fermi_level_at_valence_band_top_eV": {"+2": 0.91, "+1": -0.09, "0": 0.11}, "formation_energy_with_fermi_level_in_mid_gap_eV": 0.11, "growth_for_these_energies": {"favours_the_defect": "most", "chemical_potentials_from_elements_at_0_K_eV": {"Sn": -3.58, "Ti": -8.03}, "in_equilibrium_with": ["the phases into which the crystal would decompose, in its place", "solid PbO from the Materials Project", "solid PbTiO₃ from the Materials Project", "solid Pb₂SnO₄ from the Materials Project"]}, "unpaired_electrons": {"+1": 1, "0": 0}}, "ground_state": {"method": "r²SCAN", "program": "our DFT code", "energy_above_hull_meV_per_atom": 31, "magnetic_order": "none"}, "notes_on_the_results": {"notes": ["Aligned by the mean electrostatic potential, HSE06's valence-band top lies 0.43 eV below r²SCAN's, and its conduction-band bottom 0.46 eV above r²SCAN's, whose gap is 2.99 eV with the supercell's settings. These values leave out spin–orbit coupling, which narrows the ground state's gap by 0.04 eV. Unless it is said below, a deep level stays put while those edges move, so its depth changes by that edge's shift.", "With r²SCAN, VASP also relaxed the states that are stable or nearly so in a larger supercell, of 130 atoms whose images lie 12.8 Å apart, and corrected them likewise. That changed their energies by −0.01 eV at +1 with the hole trapped and −0.02 eV at 0. The results include those changes, while the structures, the relaxation that follows a capture and any other state's energy are the first cell's. Counting from the valence-band top, the first cell alone gave (+1/0) at 0.21 eV.", "At the level (+1/0) the hole is localised on and around one Pb (one with 6 O neighbours). Its energy is taken from the orbital that it empties, in the distorted cell with that orbital filled, since r²SCAN would spread it out, and moves with the valence-band top from r²SCAN to HSE06.", "At a charge of 0, it has 6 O at 2.02 to 2.08 Å, where Ti had 6 O at 1.89 to 2.09 Å. At a charge of +1 the defect has the localised hole. 26% of its orbital is on one Pb, with 38% in all on three O nearby. The Pb's 6 bonds to O, of 2.50 to 2.74 Å, shorten by between 0.09 and 0.25 Å.", "These energies put the crystal 31 meV per atom above its competing phases of other formulas, so it is taken as level with them, which narrows the chemical potentials' range or fixes them.", "The following capture's numbers are only for information, and aren't settled, since the carrier is loosely trapped, and in GaN such a one's emission came out 0.8 eV too low. At a charge of +1 the defect can capture an electron from the conduction-band bottom, which frees 3.68 eV. The atoms then move, by 3.7 amu^½ Å in mass-weighted distance, and give 0.80 eV to phonons, so the emission peaks at 2.88 eV. Of that relaxation, 0.24 eV is the correction for the cell's size, mostly for the ions' polarisation beyond it. The motion and its forces are only those within the cell. By the forces that set off that motion, the phonons' mean energy is 45 meV, and so the Huang–Rhys factor is 18. That makes the band 0.45 eV wide at half its height in the cold, and 0.53 eV at 300 K. The two states' parabolas cross 2.6 eV up, which is the classical barrier to capture without light. Any error in HSE06's gap passes into these energies.", "O₂ is taken as no richer than at 1000 K and 1 bar, and all else is at 0 K. With the Fermi level less than 0.09 eV above the valence-band top its energy is below zero, so it would form until it had pushed the Fermi level back.", "At a charge of +1 the hole is no deeper than so loose a carrier can come out too deep, so it may not be localised at all. In GaN, two holes that spread as far over their neighbours as this one still came out about 0.2 eV too deep in the larger supercell. An electron that might trap itself beside it wasn't sought. Only the nearest neighbours are listed, so longer bonds may be left out. In such a compound of Pb and Ti, HSE06's gap may be too wide as well as too narrow, and the levels' depths err with it. The edges' error also passes into the formation energies of charged states, and of those with a shallow or localised carrier.", "The functionals r²SCAN, HSE06 and DD-RSH-CAM disagree on whether this defect can turn positive (a donor level): in r²SCAN and DD-RSH-CAM it is stable at a charge of +1 and 0; in HSE06 at 0. A level counts here however deep it is, and needn't dope the crystal. The one level that can be compared is (+1/0): r²SCAN and DD-RSH-CAM put it 5% and 5% of the way up their gaps, and differ by under 1% of the gap. These results aren't independent: each hybrid starts from r²SCAN's structures and spins and tries no other charge, and r²SCAN takes HSE06's band edges.", "The remaining notes are on the crystal's structure and ground state.", "Another structure of this formula, one from the Materials Project in space group P4mm, lies 10 meV per atom below the crystal."]}, "run_times": {"this_property": ["Our DFT code, r²SCAN single point (10 atoms, 4×4×4 k-mesh): 6 s on 4 vCPUs (AMD EPYC).", "Our DFT code, HSE06 single point with band energies (10 atoms, 50 k-points, bands at 3 k-points): 34 s on 16 vCPUs (AMD EPYC).", "Our DFT code, r²SCAN single point with band energies (10 atoms, 5×5×5 k-mesh, bands at 4 k-points): 7 s on 4 vCPUs (AMD EPYC).", "Our DFT code, r²SCAN DFPT Γ-point phonons, permittivity and Born charges with their ground state (10 atoms, 4×4×4 k-mesh, further k-points of its own for the field's response): 17 s on 16 vCPUs (AMD EPYC).", "Our DFT code, r²SCAN DFPT Γ-point phonons with their ground state (10 atoms, 320 k-points): 36 s on 16 vCPUs (AMD EPYC).", "pydefect, finite-size charge corrections, 27 runs: 2 to 3 s each on 4 vCPUs (AMD EPYC), summing to 66 s.", "Its runs, timed or not, include those on the perfect crystal, and any on an element, but not those behind its hull of competing phases."]}}